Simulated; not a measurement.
{"formula": "LaY2P", "space_group": "R-3m", "property": "relaxed structure and formation energy", "method": {"name": "r²SCAN+rVV10", "program": "dft", "known_error": "On compounds with a large volume per atom in our tests, it missed measured formation enthalpies by 0.06 eV per atom and volumes by 1.7% on average. Its competing phases and elements may have used any of our builds. Put on one zero, their energies agreed within 0.13 meV per atom in nine of ten, but about one magnetic run in fifty ended in another state."}, "notes": ["A learned potential took the relaxation's first steps, and DFT finished it. No distortion of lower symmetry was looked for, except any that an order of spins or orbitals brings, so the crystal may be unstable against one.", "The hull is built from a list of measured and predicted phases of these elements, in the same method. Most of those were relaxed by a learned potential and then loosely by DFT, which in a few left the potential's cell as it was.", "In our tests the cohesive energies of 22 transition metals missed by 0.4 eV per atom on average, and a compound carries its elements' errors in proportion.", "The states at the Fermi level are averaged over about 0.1 eV.", "Our list of phases has no other structure of this formula, so none was compared.", "r²SCAN+rVV10 can give a metal moments that are too large, or that the real one lacks, and can choose the wrong order."], "structure": {"cell": {"a": 3.845, "c": 28.985}, "sites": [["La", "3a", 0, 0, 0], ["Y", "6c", 0, 0, 0.2224], ["P", "3b", 0, 0, 0.5]], "relaxed_in": "r²SCAN+rVV10", "before_relaxation": {"source": "a calculated one from the Alexandria database", "space_group": "R-3m", "cell": {"a": 3.847, "c": 28.444}, "sites": [["La", "3a", 0, 0, 0], ["Y", "6c", 0, 0, 0.2237], ["P", "3b", 0, 0, 0.5]]}}, "values": {"formation_energy_eV_per_atom": -0.834, "energy_above_hull_meV_per_atom": 110, "cohesive_energy_eV_per_atom": 4.95, "band_gap_eV": 0.0, "states_at_fermi_level_per_eV_per_atom": 1.13, "unenhanced_sommerfeld_coefficient_mJ_per_K2_per_mol_of_atoms": 2.67, "density_g_per_cm3": 4.67, "volume_Å3_per_atom": 30.93, "magnetic_order": "antiferromagnetic", "kind_of_order_is_decided_in_this_method": true, "net_moment_μB_per_formula_unit": 0.0, "dimensions_of_bonding": 3, "is_polar": false, "nearest_neighbours_Å": {"Y–P": 2.75, "La–La": 3.85}, "neighbours": {"La": "6 La at 3.85 Å and 6 Y at 3.91 Å [cuboctahedron]", "Y": "3 P at 2.75 Å, 9 Y (6 at 3.85 and 3 at 3.92 Å) and 3 La at 3.91 Å", "P": "6 Y at 2.75 Å [PY₆ octahedron]"}, "lowest_mixture_of_other_formulas": [{"formula": "Y6P5", "space_group": "C2/m", "share_of_atoms": 0.55, "formation_energy_eV_per_atom": -1.718, "structure_is_from": "Alexandria"}, {"formula": "La", "share_of_atoms": 0.25}, {"formula": "Y", "share_of_atoms": 0.2}], "energy_above_that_mixture_meV_per_atom": 110}, "notes_on_the_results": {"notes": ["Through its 3 P, Y shares edges with 3 Y, and corners with 9 Y (Y–P–Y 89 to 180°). That count leaves out La.", "The formation energy is relative to double hcp La, hcp Y (ferromagnetic in r²SCAN+rVV10, unlike the real metal; the moments lower that metal by about 40 meV per Y atom) and black P (measured enthalpies usually start from red P or else from white P, which lies higher)."]}, "run_times": {"relaxation_and_ground_state": ["The learned potential PET-MAD, first guess at the structure, which DFT may not use (4 atoms): 10 s on 4 vCPUs (AMD EPYC).", "r²SCAN+rVV10 single point, 5 runs: from 6 s (4 atoms, 338 k-points, light settings) to 27 s (4 atoms, 392 k-points, spin-polarised, light settings) on 4 vCPUs, summing to 83 s.", "r²SCAN+rVV10 single point, 3 runs (8 atoms, spin-polarised): from 30 s to 39 s (both of those: 196 k-points, light settings) on 16 vCPUs (Intel Xeon), summing to 1.7 min.", "r²SCAN+rVV10 relaxation, 4 runs (spin-polarised): from 18 s (8 atoms, 196 k-points, 4 steps) to 62 s (4 atoms, 2,646 k-points, 3 steps) on 16 vCPUs (Intel Xeon), summing to 2.5 min.", "r²SCAN+rVV10 single point with band energies (8 atoms, 1,323 k-points, bands at 118 k-points, spin-polarised): 52 s on 16 vCPUs (Intel Xeon).", "Together these used 87 vCPU-minutes."]}}